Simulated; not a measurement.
{"formula": "Li3CmSe3", "space_group": "R-3", "property": "band gap", "method": {"name": "HSE06, without phonons or spin–orbit coupling, but for the values that name the coupling", "program": "dft", "known_error": "We have no test on such magnets, and in our tests on four magnetic dioxides of actinides HSE06 missed the measured gap by 0.3 eV on average."}, "notes": ["That is with the moments along c, and is only an estimate, since a magnet's band edges may be other states in the two methods.", "Coordinates of k are in the reciprocal axes of the conventional cell.", "The remaining notes are on the crystal's structure and ground state.", "Nearly all the compounds of Cm from which the hull is built are copies of like elements' compounds, so a missing competing phase is likelier than usual.", "r²SCAN can choose the wrong magnetic order, or give one to a crystal that really has none."], "structure": {"cell": {"a": 7.365, "c": 20.46}, "sites": [["Li", "18f", 0.0088, 0.3091, 0.122], ["Cm", "6c", 0, 0, 0.3338], ["Se", "18f", 0.0039, 0.3613, 0.9159]], "relaxed_in": "r²SCAN", "starting_structure": "a guess, made by putting other elements into another crystal's structure, with its cell estimated from like compounds, by learned potentials and a fit to DFT's volumes"}, "values": {"band_gap_eV": 3.45, "gap_type": "indirect", "valence_top_at": "Γ", "conduction_bottom_at": "zone-boundary point k = (0.5, 0, 0.5)", "least_direct_gap_eV": 3.81, "least_direct_gap_at": "zone-boundary point k = (0.5, 0, 0.5)", "band_gap_with_spin_orbit_eV": 3.06}, "ground_state": {"method": "r²SCAN", "program": "dft", "energy_above_hull_meV_per_atom": 15, "band_gap_eV": 2.76, "band_gap_with_spin_orbit_eV": 2.37, "magnetic_order": "antiferromagnetic"}, "notes_on_the_results": {"notes": ["The gap with spin–orbit coupling is HSE06's, less the 0.39 eV that the coupling takes from the gap in r²SCAN on this structure."]}, "run_times": {"this_property": ["HSE06 single point with band energies, 2 runs (14 atoms, 25 k-points, spin-polarised): 2.0 min (bands at 1 k-point) and 3.3 min (bands at 3 k-points) on 16 vCPUs (Intel Xeon)."]}}